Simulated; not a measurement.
{"formula": "MnTiO4", "space_group": "Cccm", "property": "band gap", "method": {"name": "HSE06, without phonons or spin–orbit coupling", "program": "dft", "known_error": "In our tests on 44 magnetic insulators of 3d metals, HSE06 missed the measured gap, mostly an edge of absorption, by 0.7 eV on average, and was usually too wide."}, "notes": ["Whether the gap is direct is judged in the zone of the magnetic cell, which is twice as large as the crystal's primitive cell and folds its bands.", "Excitations within a partly filled d shell can absorb light far below this gap.", "The remaining notes are on the crystal's structure and ground state.", "r²SCAN+U can choose the wrong magnetic order, or give one to a crystal that really has none."], "structure": {"cell": {"a": 5.385, "b": 8.671, "c": 5.618}, "sites": [["Mn", "4a", 0, 0, 0.25], ["Ti", "4e", 0.25, 0.25, 0], ["O", "8h", 0, 0.2192, 0.25], ["O", "8l", 0.2335, 0.0225, 0]], "relaxed_in": "r²SCAN+U (U = 1.7 eV on Mn and 1.4 eV on Ti)", "starting_structure": "a calculated one from the Open Quantum Materials Database"}, "values": {"band_gap_eV": 3.25, "gap_type": "direct", "least_direct_gap_eV": 3.25, "sizes_of_the_largest_moments_within_atomic_spheres_μB": {"Mn": 2.61}}, "ground_state": {"method": "r²SCAN+U", "program": "dft", "energy_above_hull_meV_per_atom": 84, "band_gap_eV": 2.22, "magnetic_order": "antiferromagnetic"}, "notes_on_the_results": {"notes": ["The remaining notes are on the crystal's structure and ground state.", "The crystal's relaxation began in space group C2/c with 12 atoms in the primitive cell, and ended within 0.03 Å of the higher symmetry of space group Cccm.", "Another structure of this formula, one from Alexandria in space group P2_1/c, lies 65 meV per atom below the crystal."]}, "run_times": {"this_property": ["HSE06 single point with band energies (24 atoms, 24 k-points, bands at 6 k-points, spin-polarised): 75 s on 16 vCPUs (Intel Xeon)."]}}